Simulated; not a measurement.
{"material": "amorphous Si₁O₁.₇₁N₀.₁₉ on GaAs", "family": "amorphous insulators on silicon, germanium and other cubic channels", "design": {"channel": "GaAs", "host": "Si", "guest": "Si", "share": 0.1, "nitrogen": 0.1}, "what": "one periodic stack of amorphous Si₁O₁.₇₁N₀.₁₉ and GaAs(001), with two interfaces", "formula": "Ga48As40N10O99Si51", "method": "A stack is periodic, with two abrupt interfaces on GaAs(001), and has no native oxide, interlayer, hydrogen or fixed charge. Both of the channel's faces end in Ga. The insulator has just enough extra anions to take the electrons of the faces' cut bonds. The insulator was melted and quenched between the faces by the learned potential PET-MAD, with every mass set to 25 u, under restraints that keep the channel whole, its back bonds free of anions, the anions apart and the film unpolarised. Then r²SCAN relaxed it for up to about eight steps at one k-point, with the channel's inner planes held, and lined up the two sides by the potentials at their atoms. The insulator's edges are medians over 6 cells of the glass alone, which PET-MAD quenched and r²SCAN relaxed. They are from PBE0 with 1/ε∞ of exact exchange, in one snapshot of PET-MAD's zero-point and 300 K vibrations. The channel's edges are HSE06's at r²SCAN's lattice, with the valence edge raised as spin–orbit coupling raises r²SCAN's. The code is our DFT code, but for the channel's lattice and spin–orbit shift and the glass's ε∞, which are VASP's.", "check_against_measurements": {"summary": "This method failed its check, against internal photoemission from one group on 12 channels and photoemission from seven groups on silicon. Between channels, a change in the insulator's conduction edge over the channel's valence edge was 0.68 eV off (root mean square), where 0.5 was allowed and predicting no change gives 0.70. A change of insulator was 0.69 eV off for electrons, against 0.64, and 0.87 for holes, against 0.92. Without silica, both were about twice as far off as predicting no change. Against internal photoemission, the conduction edges of insulators other than silica lay 0.5 eV too low on silicon, on average, and 0.5 eV too high on germanium. Barriers for holes were 0.7 eV too high on average, and Al₂O₃'s and HfO₂'s on silicon 0.9 to 2.3 eV too high. Nine of the alloy channels weren't compared, SiGe among them. The channel's gap, which the barrier for electrons subtracts, is unchecked, as are the density, the permittivity and the bonds.", "properties": {}}, "caveats": ["The potential feels no long-range field, and it sets where the ions near the interface end up, and so the interface's dipole. Melting eight pairs again in r²SCAN moved their mean barriers by up to 0.7 eV, and the standard errors leave that out.", "A stack has a gap if r²SCAN gives it over 0.3 eV at its one k-point. The others are averaged in, and the mean is unsound if they are the majority.", "By our own rule, a cell is partly crystallised if its cations' strongest Bragg peak is over half a perfect crystal's. Glassy ones have 0.15 to 0.4 of it, and some lie between.", "The hybrid's gaps of these glasses can miss those of real films by about 2 eV either way. Silica's is 9.9 eV against a measured 8.9 (Afanas'ev and Stesmans, 2000)."], "this_stack": {"electron_barrier_ev": 3.887, "hole_barrier_ev": 3.428, "r2scan_gap_at_one_k_point_ev": 0.036}, "mean_of_all_stacks": {"electron_barrier_ev": 3.853, "hole_barrier_ev": 3.462, "percent_with_a_gap": 70.0}, "partly_crystallised": false, "strongest_bragg_peak_of_the_cations": 0.15, "mean_atom_of_the_channel_faces": {"bonds_to_insulator_anions": 1.875, "bonds_to_insulator_cations": 0.188, "bonds_along_the_face": 0.0, "share_with_under_four_bonds": 0.25}, "largest_force_left_ev_angstrom": 0.126, "quench_ps": 13.8, "structure_from_learned_potential": {"lattice_angstrom": [[11.336, 0.0, 0.0], [0.0, 11.336, 0.0], [0.0, 0.0, 34.334]], "sites_fractional": [["Ga", 0.0287, 0.0447, 0.4112], ["Ga", 0.2327, 0.2313, 0.3993], ["Ga", 0.032, 0.5303, 0.4217], ["Ga", 0.2253, 0.7352, 0.3986], ["Ga", 0.5177, 0.0069, 0.3998], ["Ga", 0.7311, 0.2368, 0.4148], ["Ga", 0.5103, 0.5461, 0.4156], ["Ga", 0.7495, 0.6461, 0.4292], ["As", 0.1234, 0.3904, 0.3725], ["As", 0.3849, 0.1325, 0.364], ["As", 0.1249, 0.8943, 0.3683], ["As", 0.3853, 0.6376, 0.3665], ["As", 0.6227, 0.3873, 0.3758], ["As", 0.87, 0.1279, 0.3717], ["As", 0.6471, 0.8643, 0.3733], ["As", 0.8882, 0.6269, 0.3752], ["Ga", 0.9983, 0.2554, 0.3316], ["Ga", 0.2553, 0.0035, 0.3271], ["Ga", 0.0005, 0.7575, 0.331], ["Ga", 0.2545, 0.5035, 0.33], ["Ga", 0.5113, 0.2658, 0.3292], ["Ga", 0.7508, 0.998, 0.3304], ["Ga", 0.5123, 0.7648, 0.3291], ["Ga", 0.7551, 0.5022, 0.3333], ["As", 0.125, 0.125, 0.2889], ["As", 0.375, 0.375, 0.2889], ["As", 0.125, 0.625, 0.2889], ["As", 0.375, 0.875, 0.2889], ["As", 0.625, 0.125, 0.2889], ["As", 0.875, 0.375, 0.2889], ["As", 0.625, 0.625, 0.2889], ["As", 0.875, 0.875, 0.2889], ["Ga", 0.0, 0.0, 0.2476], ["Ga", 0.25, 0.25, 0.2476], ["Ga", 0.0, 0.5, 0.2476], ["Ga", 0.25, 0.75, 0.2476], ["Ga", 0.5, 0.0, 0.2476], ["Ga", 0.75, 0.25, 0.2476], ["Ga", 0.5, 0.5, 0.2476], ["Ga", 0.75, 0.75, 0.2476], ["As", 0.125, 0.375, 0.2064], ["As", 0.375, 0.125, 0.2064], ["As", 0.125, 0.875, 0.2064], ["As", 0.375, 0.625, 0.2064], ["As", 0.625, 0.375, 0.2064], ["As", 0.875, 0.125, 0.2064], ["As", 0.625, 0.875, 0.2064], ["As", 0.875, 0.625, 0.2064], ["Ga", 0.0, 0.25, 0.1651], ["Ga", 0.25, 0.0, 0.1651], ["Ga", 0.0, 0.75, 0.1651], ["Ga", 0.25, 0.5, 0.1651], ["Ga", 0.5, 0.25, 0.1651], ["Ga", 0.75, 0.0, 0.1651], ["Ga", 0.5, 0.75, 0.1651], ["Ga", 0.75, 0.5, 0.1651], ["As", 0.125, 0.125, 0.1238], ["As", 0.375, 0.375, 0.1238], ["As", 0.125, 0.625, 0.1238], ["As", 0.375, 0.875, 0.1238], ["As", 0.625, 0.125, 0.1238], ["As", 0.875, 0.375, 0.1238], ["As", 0.625, 0.625, 0.1238], ["As", 0.875, 0.875, 0.1238], ["Ga", 0.9969, 0.0053, 0.082], ["Ga", 0.2457, 0.2491, 0.0806], ["Ga", 0.0006, 0.4973, 0.0818], ["Ga", 0.2506, 0.7502, 0.0818], ["Ga", 0.5065, 0.9928, 0.0828], ["Ga", 0.7495, 0.2519, 0.0824], ["Ga", 0.4954, 0.5025, 0.0846], ["Ga", 0.7542, 0.7528, 0.0801], ["As", 0.1128, 0.367, 0.039], ["As", 0.3814, 0.116, 0.0414], ["As", 0.1117, 0.8679, 0.041], ["As", 0.3774, 0.6222, 0.0424], ["As", 0.6118, 0.3742, 0.0443], ["As", 0.8891, 0.1465, 0.0418], ["As", 0.6343, 0.8845, 0.0368], ["As", 0.8794, 0.623, 0.0396], ["Ga", 0.9651, 0.3001, 0.9825], ["Ga", 0.2734, 0.9583, 0.0091], ["Ga", 0.0336, 0.7103, 0.9961], ["Ga", 0.2361, 0.499, 0.0025], ["Ga", 0.5211, 0.2263, 0.0002], ["Ga", 0.768, 0.0338, 0.9995], ["Ga", 0.535, 0.7142, 0.0054], ["Ga", 0.7272, 0.511, 0.0046], ["Si", 0.5874, 0.413, 0.892], ["Si", 0.9027, 0.4113, 0.7904], ["Si", 0.4388, 0.6622, 0.7577], ["O", 0.0691, 0.3995, 0.5424], ["Si", 0.6772, 0.6449, 0.9291], ["N", 0.9778, 0.4819, 0.4719], ["N", 0.9763, 0.0813, 0.682], ["O", 0.5443, 0.7265, 0.6504], ["O", 0.6174, 0.9234, 0.6887], ["Si", 0.0182, 0.5522, 0.7292], ["O", 0.4773, 0.371, 0.6191], ["O", 0.0284, 0.2573, 0.8801], ["O", 0.2027, 0.7032, 0.6882], ["O", 0.0746, 0.1763, 0.5764], ["Si", 0.8623, 0.9581, 0.9205], ["O", 0.3264, 0.4335, 0.9658], ["O", 0.5465, 0.152, 0.6093], ["O", 0.3882, 0.2325, 0.7308], ["Si", 0.6837, 0.0855, 0.7758], ["Si", 0.9279, 0.715, 0.9121], ["N", 0.2532, 0.2684, 0.91], ["Si", 0.9997, 0.5327, 0.6425], ["Si", 0.7975, 0.9034, 0.5869], ["O", 0.8658, 0.5884, 0.6411], ["O", 0.5165, 0.9609, 0.9393], ["Si", 0.4586, 0.0441, 0.6243], ["O", 0.406, 0.9288, 0.8134], ["O", 0.273, 0.8041, 0.5523], ["Si", 0.3354, 0.5043, 0.4837], ["Si", 0.6189, 0.6768, 0.4941], ["N", 0.726, 0.3704, 0.6337], ["O", 0.3449, 0.8553, 0.9747], ["Si", 0.6885, 0.462, 0.5416], ["O", 0.1424, 0.1427, 0.4283], ["O", 0.9599, 0.4209, 0.615], ["O", 0.666, 0.1862, 0.8093], ["O", 0.5339, 0.9262, 0.6195], ["O", 0.288, 0.0419, 0.9368], ["Si", 0.5292, 0.2732, 0.5852], ["Si", 0.4265, 0.9583, 0.8584], ["O", 0.2019, 0.4552, 0.4801], ["Si", 0.3299, 0.4013, 0.6303], ["Si", 0.6467, 0.9319, 0.5203], ["O", 0.1165, 0.9083, 0.7131], ["O", 0.9733, 0.4757, 0.8251], ["Si", 0.617, 0.9169, 0.9082], ["O", 0.3931, 0.4168, 0.5164], ["Si", 0.2584, 0.8856, 0.5915], ["O", 0.3488, 0.5766, 0.7799], ["O", 0.0093, 0.7564, 0.947], ["Si", 0.6049, 0.3901, 0.6565], ["O", 0.974, 0.7893, 0.501], ["O", 0.2293, 0.2476, 0.5264], ["O", 0.3884, 0.0929, 0.8702], ["Si", 0.7496, 0.2709, 0.9529], ["O", 0.4277, 0.6466, 0.7117], ["Si", 0.2099, 0.6137, 0.7823], ["O", 0.8044, 0.3857, 0.9784], ["Si", 0.0591, 0.9001, 0.49], ["O", 0.0562, 0.0876, 0.757], ["O", 0.8625, 0.9475, 0.9675], ["Si", 0.0863, 0.0502, 0.7123], ["O", 0.3372, 0.6443, 0.497], ["O", 0.4224, 0.2074, 0.4812], ["O", 0.3974, 0.4739, 0.4434], ["O", 0.831, 0.7889, 0.5599], ["Si", 0.0632, 0.548, 0.8531], ["O", 0.5746, 0.046, 0.5062], ["O", 0.6705, 0.1732, 0.9792], ["O", 0.065, 0.3693, 0.9482], ["O", 0.1099, 0.6088, 0.6247], ["O", 0.5903, 0.3767, 0.8465], ["N", 0.5293, 0.746, 0.7789], ["O", 0.4396, 0.9941, 0.4463], ["Si", 0.1304, 0.7717, 0.7221], ["Si", 0.9498, 0.1379, 0.7833], ["O", 0.2367, 0.3643, 0.5955], ["Si", 0.5079, 0.0988, 0.4685], ["O", 0.9088, 0.4925, 0.7512], ["O", 0.1362, 0.5243, 0.7547], ["O", 0.4471, 0.2361, 0.9545], ["Si", 0.148, 0.2956, 0.5625], ["O", 0.1425, 0.6431, 0.4291], ["Si", 0.8184, 0.4689, 0.6161], ["O", 0.7702, 0.5204, 0.5746], ["O", 0.7699, 0.4873, 0.4361], ["O", 0.7484, 0.8548, 0.6287], ["O", 0.129, 0.946, 0.5936], ["O", 0.8718, 0.8364, 0.8954], ["O", 0.2044, 0.7457, 0.7623], ["Si", 0.0873, 0.4921, 0.5061], ["O", 0.1643, 0.0776, 0.8709], ["O", 0.673, 0.3236, 0.9173], ["O", 0.6376, 0.7777, 0.9166], ["O", 0.874, 0.2055, 0.9482], ["O", 0.9526, 0.2809, 0.781], ["N", 0.3428, 0.5548, 0.6431], ["O", 0.3609, 0.8736, 0.8914], ["Si", 0.6159, 0.851, 0.6479], ["O", 0.3086, 0.3016, 0.6635], ["N", 0.4303, 0.0785, 0.6728], ["O", 0.2054, 0.1201, 0.6987], ["O", 0.5623, 0.3458, 0.7683], ["Si", 0.8403, 0.7944, 0.5128], ["N", 0.5908, 0.6596, 0.4457], ["O", 0.0071, 0.6963, 0.7257], ["O", 0.4511, 0.4031, 0.9033], ["O", 0.4484, 0.942, 0.7402], ["O", 0.5658, 0.9372, 0.8651], ["Si", 0.6456, 0.3278, 0.8072], ["O", 0.9941, 0.6477, 0.8768], ["Si", 0.3662, 0.2764, 0.5184], ["O", 0.8248, 0.0847, 0.7672], ["O", 0.5656, 0.3042, 0.6905], ["O", 0.426, 0.2291, 0.5574], ["Si", 0.8476, 0.1201, 0.6702], ["O", 0.6287, 0.5483, 0.8978], ["O", 0.7718, 0.9127, 0.4972], ["Si", 0.4697, 0.6158, 0.6678], ["Si", 0.041, 0.0347, 0.5705], ["Si", 0.2733, 0.1251, 0.897], ["Si", 0.2292, 0.6625, 0.6442], ["O", 0.8393, 0.2788, 0.4512], ["Si", 0.3767, 0.9272, 0.9355], ["Si", 0.8436, 0.4126, 0.4681], ["O", 0.7284, 0.0037, 0.9114], ["O", 0.774, 0.4097, 0.5091], ["Si", 0.3679, 0.3379, 0.9351], ["O", 0.8198, 0.6316, 0.927], ["O", 0.275, 0.7848, 0.6247], ["Si", 0.5065, 0.8895, 0.7811], ["O", 0.0027, 0.9495, 0.4513], ["N", 0.6303, 0.6163, 0.9753], ["O", 0.7653, 0.4005, 0.8005], ["O", 0.1611, 0.6258, 0.9867], ["O", 0.5799, 0.8033, 0.5141], ["O", 0.6045, 0.1367, 0.4336], ["Si", 0.5238, 0.0165, 0.7087], ["O", 0.6174, 0.3473, 0.5583], ["O", 0.1337, 0.4599, 0.8813], ["O", 0.9075, 0.9982, 0.5864], ["O", 0.77, 0.6865, 0.4905], ["O", 0.0547, 0.9991, 0.5247], ["O", 0.0368, 0.4959, 0.6864], ["O", 0.9689, 0.0969, 0.8278], ["O", 0.9611, 0.0419, 0.9022], ["O", 0.6012, 0.5645, 0.5234], ["O", 0.6857, 0.963, 0.5644], ["Si", 0.1177, 0.3389, 0.9059], ["Si", 0.2284, 0.7239, 0.5154], ["Si", 0.3285, 0.1833, 0.6908], ["N", 0.6, 0.1228, 0.7354], ["Si", 0.5301, 0.2561, 0.7331], ["O", 0.5689, 0.5181, 0.6714], ["O", 0.6325, 0.9584, 0.7882], ["O", 0.1849, 0.8297, 0.4858], ["Si", 0.0272, 0.1179, 0.8699], ["O", 0.161, 0.6128, 0.8257], ["O", 0.1268, 0.6231, 0.5241], ["O", 0.3433, 0.0027, 0.5982]]}, "structure_after_r2scan": {"lattice_angstrom": [[11.336, 0.0, 0.0], [0.0, 11.336, 0.0], [0.0, 0.0, 34.334]], "sites_fractional": [["Ga", 0.0303, 0.0395, 0.4135], ["Ga", 0.2331, 0.2305, 0.4023], ["Ga", 0.0315, 0.5184, 0.4237], ["Ga", 0.2233, 0.731, 0.4023], ["Ga", 0.5161, 0.0014, 0.4], ["Ga", 0.7284, 0.2258, 0.4167], ["Ga", 0.5062, 0.5336, 0.4172], ["Ga", 0.7487, 0.628, 0.4327], ["As", 0.1234, 0.3861, 0.3726], ["As", 0.3829, 0.1308, 0.3654], ["As", 0.1247, 0.8892, 0.3697], ["As", 0.3838, 0.6353, 0.3687], ["As", 0.6217, 0.3795, 0.3769], ["As", 0.8711, 0.1232, 0.3728], ["As", 0.6464, 0.8614, 0.3732], ["As", 0.8849, 0.6212, 0.377], ["Ga", 0.9969, 0.2525, 0.3323], ["Ga", 0.2535, 0.0012, 0.3283], ["Ga", 0.9982, 0.7542, 0.3322], ["Ga", 0.2542, 0.5032, 0.3308], ["Ga", 0.5096, 0.2633, 0.3298], ["Ga", 0.7507, 0.9964, 0.3308], ["Ga", 0.5103, 0.7613, 0.3299], ["Ga", 0.7529, 0.4983, 0.3343], ["As", 0.125, 0.125, 0.2889], ["As", 0.375, 0.375, 0.2889], ["As", 0.125, 0.625, 0.2889], ["As", 0.375, 0.875, 0.2889], ["As", 0.625, 0.125, 0.2889], ["As", 0.875, 0.375, 0.2889], ["As", 0.625, 0.625, 0.2889], ["As", 0.875, 0.875, 0.2889], ["Ga", 0.0, 0.0, 0.2476], ["Ga", 0.25, 0.25, 0.2476], ["Ga", 0.0, 0.5, 0.2476], ["Ga", 0.25, 0.75, 0.2476], ["Ga", 0.5, 0.0, 0.2476], ["Ga", 0.75, 0.25, 0.2476], ["Ga", 0.5, 0.5, 0.2476], ["Ga", 0.75, 0.75, 0.2476], ["As", 0.125, 0.375, 0.2064], ["As", 0.375, 0.125, 0.2064], ["As", 0.125, 0.875, 0.2064], ["As", 0.375, 0.625, 0.2064], ["As", 0.625, 0.375, 0.2064], ["As", 0.875, 0.125, 0.2064], ["As", 0.625, 0.875, 0.2064], ["As", 0.875, 0.625, 0.2064], ["Ga", 0.0, 0.25, 0.1651], ["Ga", 0.25, 0.0, 0.1651], ["Ga", 0.0, 0.75, 0.1651], ["Ga", 0.25, 0.5, 0.1651], ["Ga", 0.5, 0.25, 0.1651], ["Ga", 0.75, 0.0, 0.1651], ["Ga", 0.5, 0.75, 0.1651], ["Ga", 0.75, 0.5, 0.1651], ["As", 0.125, 0.125, 0.1238], ["As", 0.375, 0.375, 0.1238], ["As", 0.125, 0.625, 0.1238], ["As", 0.375, 0.875, 0.1238], ["As", 0.625, 0.125, 0.1238], ["As", 0.875, 0.375, 0.1238], ["As", 0.625, 0.625, 0.1238], ["As", 0.875, 0.875, 0.1238], ["Ga", 0.999, 0.0049, 0.082], ["Ga", 0.2477, 0.2477, 0.0816], ["Ga", 0.0061, 0.4953, 0.0803], ["Ga", 0.2467, 0.7481, 0.0795], ["Ga", 0.506, 0.9907, 0.0831], ["Ga", 0.7486, 0.2536, 0.0837], ["Ga", 0.4946, 0.5039, 0.085], ["Ga", 0.7516, 0.7517, 0.0806], ["As", 0.1171, 0.3564, 0.0393], ["As", 0.3758, 0.11, 0.043], ["As", 0.1071, 0.871, 0.0391], ["As", 0.3778, 0.6194, 0.0407], ["As", 0.6107, 0.3722, 0.0465], ["As", 0.8819, 0.1421, 0.0421], ["As", 0.6322, 0.8813, 0.0368], ["As", 0.8692, 0.6169, 0.0405], ["Ga", 0.945, 0.2713, 0.9848], ["Ga", 0.2679, 0.9617, 0.0063], ["Ga", 0.0195, 0.7087, 0.9985], ["Ga", 0.2326, 0.4981, 0.0016], ["Ga", 0.5093, 0.2286, 0.0053], ["Ga", 0.7605, 0.0278, 0.9987], ["Ga", 0.5378, 0.7095, 0.0053], ["Ga", 0.7227, 0.5019, 0.0041], ["Si", 0.5781, 0.3988, 0.892], ["Si", 0.8997, 0.3805, 0.7909], ["Si", 0.4404, 0.6252, 0.7593], ["O", 0.0688, 0.3789, 0.5436], ["Si", 0.6751, 0.6296, 0.9283], ["N", 0.9771, 0.4647, 0.4734], ["N", 0.9741, 0.0442, 0.685], ["O", 0.5336, 0.7123, 0.6593], ["O", 0.6215, 0.9106, 0.6894], ["Si", 0.026, 0.5138, 0.7302], ["O", 0.4763, 0.3375, 0.6207], ["O", 0.0196, 0.236, 0.8813], ["O", 0.2178, 0.6737, 0.6909], ["O", 0.0737, 0.153, 0.5779], ["Si", 0.8621, 0.9411, 0.9234], ["O", 0.2811, 0.4626, 0.9534], ["O", 0.547, 0.1213, 0.608], ["O", 0.3825, 0.2058, 0.7319], ["Si", 0.6789, 0.0642, 0.7761], ["Si", 0.9301, 0.6891, 0.9127], ["N", 0.2449, 0.2599, 0.9111], ["Si", 0.0036, 0.4921, 0.6454], ["Si", 0.7959, 0.8805, 0.5887], ["O", 0.8679, 0.5423, 0.6472], ["O", 0.5183, 0.9395, 0.9402], ["Si", 0.457, 0.0177, 0.6245], ["O", 0.4012, 0.9172, 0.8133], ["O", 0.2704, 0.7819, 0.5532], ["Si", 0.3334, 0.4834, 0.4842], ["Si", 0.6188, 0.6557, 0.4976], ["N", 0.7284, 0.3242, 0.6369], ["O", 0.3374, 0.8481, 0.975], ["Si", 0.6897, 0.4392, 0.5449], ["O", 0.1412, 0.1409, 0.4304], ["O", 0.9632, 0.3824, 0.617], ["O", 0.6583, 0.1618, 0.8106], ["O", 0.5303, 0.8981, 0.6208], ["O", 0.2982, 0.0397, 0.9391], ["Si", 0.5291, 0.2449, 0.5855], ["Si", 0.422, 0.9502, 0.858], ["O", 0.1997, 0.4354, 0.4807], ["Si", 0.3293, 0.373, 0.6317], ["Si", 0.6457, 0.9118, 0.5221], ["O", 0.1185, 0.8743, 0.7163], ["O", 0.9648, 0.4475, 0.8263], ["Si", 0.6156, 0.8997, 0.9073], ["O", 0.3907, 0.3959, 0.5169], ["Si", 0.2546, 0.8594, 0.5931], ["O", 0.3513, 0.5432, 0.7837], ["O", 0.0267, 0.7014, 0.9465], ["Si", 0.6051, 0.3636, 0.656], ["O", 0.9722, 0.7707, 0.4995], ["O", 0.2264, 0.226, 0.5273], ["O", 0.3867, 0.0858, 0.8705], ["Si", 0.7305, 0.2557, 0.9544], ["O", 0.4482, 0.5775, 0.7156], ["Si", 0.2122, 0.5787, 0.7848], ["O", 0.7925, 0.3685, 0.9788], ["Si", 0.0593, 0.882, 0.4909], ["O", 0.0531, 0.0539, 0.7594], ["O", 0.8583, 0.93, 0.9706], ["Si", 0.0864, 0.0157, 0.7149], ["O", 0.3357, 0.623, 0.4978], ["O", 0.4198, 0.1869, 0.4823], ["O", 0.3938, 0.4542, 0.4434], ["O", 0.834, 0.7692, 0.561], ["Si", 0.0517, 0.5241, 0.8537], ["O", 0.5722, 0.0244, 0.5074], ["O", 0.6483, 0.164, 0.9816], ["O", 0.05, 0.3336, 0.9519], ["O", 0.1097, 0.5763, 0.6288], ["O", 0.5885, 0.3573, 0.8474], ["N", 0.5144, 0.7274, 0.7783], ["O", 0.4394, 0.9771, 0.4463], ["Si", 0.1367, 0.7372, 0.7239], ["Si", 0.948, 0.1071, 0.7855], ["O", 0.2362, 0.3396, 0.5965], ["Si", 0.5069, 0.0798, 0.4698], ["O", 0.9128, 0.4584, 0.7514], ["O", 0.141, 0.4875, 0.7572], ["O", 0.4179, 0.2749, 0.9663], ["Si", 0.1459, 0.273, 0.5637], ["O", 0.141, 0.632, 0.4304], ["Si", 0.8201, 0.4268, 0.6202], ["O", 0.7689, 0.4873, 0.5803], ["O", 0.772, 0.4697, 0.4374], ["O", 0.7446, 0.8276, 0.6299], ["O", 0.1259, 0.9213, 0.5961], ["O", 0.8814, 0.8176, 0.9011], ["O", 0.2064, 0.7103, 0.7649], ["Si", 0.0866, 0.4719, 0.5075], ["O", 0.1635, 0.0613, 0.8746], ["O", 0.6546, 0.3069, 0.919], ["O", 0.6378, 0.7603, 0.9134], ["O", 0.8483, 0.1781, 0.9507], ["O", 0.953, 0.2502, 0.7841], ["N", 0.3457, 0.5259, 0.6448], ["O", 0.3555, 0.868, 0.8917], ["Si", 0.6133, 0.8291, 0.6506], ["O", 0.3016, 0.2737, 0.6644], ["N", 0.4303, 0.0588, 0.6726], ["O", 0.2035, 0.0881, 0.701], ["O", 0.5501, 0.3233, 0.7714], ["Si", 0.8407, 0.7757, 0.5139], ["N", 0.5898, 0.6385, 0.4493], ["O", 0.0161, 0.6574, 0.7252], ["O", 0.4411, 0.3956, 0.9024], ["O", 0.4444, 0.9263, 0.7393], ["O", 0.5612, 0.9282, 0.8653], ["Si", 0.6397, 0.3034, 0.8081], ["O", 0.9803, 0.631, 0.8732], ["Si", 0.3631, 0.2555, 0.5193], ["O", 0.821, 0.0586, 0.77], ["O", 0.5502, 0.308, 0.6945], ["O", 0.4225, 0.2072, 0.5583], ["Si", 0.8509, 0.0825, 0.668], ["O", 0.6264, 0.5313, 0.898], ["O", 0.7704, 0.8931, 0.4987], ["Si", 0.4758, 0.5847, 0.669], ["Si", 0.0394, 0.011, 0.5728], ["Si", 0.2732, 0.118, 0.8982], ["Si", 0.2314, 0.6324, 0.6461], ["O", 0.8355, 0.2606, 0.4541], ["Si", 0.3766, 0.9169, 0.9359], ["Si", 0.8434, 0.3953, 0.4701], ["O", 0.7291, 0.9831, 0.9119], ["O", 0.777, 0.3956, 0.5116], ["Si", 0.3473, 0.3505, 0.9347], ["O", 0.8176, 0.6132, 0.9286], ["O", 0.2687, 0.7558, 0.6254], ["Si", 0.4973, 0.8712, 0.7802], ["O", 0.0074, 0.9401, 0.4529], ["N", 0.6267, 0.6075, 0.9749], ["O", 0.7608, 0.3711, 0.799], ["O", 0.1369, 0.6169, 0.0161], ["O", 0.5802, 0.7821, 0.5175], ["O", 0.6027, 0.1239, 0.4352], ["Si", 0.5241, 0.0, 0.7087], ["O", 0.6167, 0.3223, 0.5592], ["O", 0.1085, 0.4451, 0.8874], ["O", 0.9062, 0.9754, 0.5893], ["O", 0.7696, 0.6662, 0.4929], ["O", 0.0533, 0.9747, 0.5272], ["O", 0.0478, 0.4518, 0.6884], ["O", 0.9677, 0.0666, 0.8304], ["O", 0.9628, 0.0253, 0.9067], ["O", 0.604, 0.5455, 0.528], ["O", 0.6858, 0.942, 0.5661], ["Si", 0.1032, 0.3186, 0.9087], ["Si", 0.2272, 0.7033, 0.516], ["Si", 0.3238, 0.156, 0.6917], ["N", 0.5995, 0.1086, 0.7351], ["Si", 0.5222, 0.2387, 0.7345], ["O", 0.5852, 0.5029, 0.6585], ["O", 0.6252, 0.9373, 0.7872], ["O", 0.1848, 0.8104, 0.4866], ["Si", 0.0251, 0.0963, 0.8721], ["O", 0.1589, 0.5779, 0.8278], ["O", 0.1255, 0.603, 0.5253], ["O", 0.3404, 0.9757, 0.5995]]}, "definitions": "The barrier for holes is the channel's valence edge less the insulator's, and that for electrons is the insulator's conduction edge less the channel's. By our own rule, the glass's valence edge passes over one filled level for every 20 anions, which in oxides usually puts it 0.2 to 0.7 eV under the highest, and with nitrogen can put it further. Its conduction edge passes over up to as many empty levels that are spread over fewer than ten atoms.", "run_times": ["r²SCAN and HSE06 on the channel's crystal in our DFT code (8 atoms): 46 s on 16 vCPUs (Intel Xeon).", "melt, quench and vibrations of the glass with PET-MAD, 6 runs (119 atoms): 1,652 to 2,579 s each on 4 vCPUs (AMD EPYC).", "r²SCAN relaxation of the glass in our DFT code, 6 runs (119 atoms): 101 to 241 s each on 16 vCPUs (AMD EPYC, Intel Xeon).", "levels of the glass in our DFT code, once with HSE06 and twice with dielectric-dependent PBE0, 6 runs (119 atoms): 208 to 285 s each on 16 vCPUs (AMD EPYC).", "melt and quench of the insulator on the channel with PET-MAD, 10 runs (248 atoms): 570 to 1,931 s each on 16 vCPUs (AMD EPYC, Intel Xeon).", "r²SCAN relaxation of the stack in our DFT code, 10 runs (248 atoms): 221 to 701 s each on 16 vCPUs (AMD EPYC, Intel Xeon)."]}